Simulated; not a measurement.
{"formula": "Sc2PuI6", "space_group": "C2/m", "property": "a calculation that gave no result", "of": {"calculation": "a fit to the energies of spin orders", "settings": {"transition": "Néel"}}, "method": {"name": "a fit to the energies of spin orders, for the crystal as relaxed in r²SCAN+rVV10", "program": "The DFT code for the ground state"}, "notes": ["The remaining notes are on the crystal's structure and ground state.", "A partly filled 5f shell has several states in r²SCAN, and a calculation can end in one that is up to 0.1 eV per atom above the lowest, with another gap and another ranking of the magnetic orders.", "r²SCAN puts the filled 5f levels of plutonium too high and the empty ones too low, so the real gap may be much wider than r²SCAN's, as it was by 1.5 to 2 eV in our tests of three dioxides.", "The ground state's band edges weren't searched for again with spin–orbit coupling, so its gap with that may be too wide. The ground state's two gaps alone don't show whether spin–orbit coupling has inverted the bands.", "r²SCAN+rVV10 can choose the wrong magnetic order, or give one to a crystal that really has none."], "caution": "The crystal's structure or ground state is in some doubt; see the notes after the results.", "structure": {"cell": {"a": 16.379, "b": 4.037, "c": 10.239, "beta": 111.97}, "sites": [["Sc", "4i", 0.3499, 0, 0.6972], ["Pu", "2a", 0, 0, 0], ["I", "4i", 0.0234, 0, 0.3201], ["I", "4i", 0.2939, 0, 0.3715], ["I", "4i", 0.3483, 0, 0.9786]], "relaxed_in": "r²SCAN+rVV10", "starting_structure": "a calculated one from the Alexandria database"}, "ground_state": {"method": "r²SCAN+rVV10", "program": "dft", "energy_above_hull_meV_per_atom": 9, "magnetic_order": "antiferromagnetic", "kind_of_order_is_decided_in_this_method": false}, "notes_on_the_results": {"notes": ["The calculation in r²SCAN+rVV10 gave no ordering temperature. The couplings were to be fitted to the energies of collinear orders. 16 runs were made, in cells of up to 18 atoms, of which 9 are left out, for moments that changed their sizes or directions. The k-meshes have 30 to 60 points. That leaves too few to fix the couplings, so there are no values. Spins that turn over or change size with their order don't follow a Heisenberg model.", "The remaining notes are on the crystal's structure and ground state.", "The ground state's moments on plutonium are the spins alone, without the orbital moments that spin–orbit coupling brings. The real moments on plutonium, and their order, may be quite different, or they may vanish.", "The magnetic order is undecided, since the lowest states are too close to rank with confidence."]}, "run_times": {"this_calculation": ["r²SCAN+rVV10 single point, 13 runs (18 atoms, spin-polarised): from 31 s (40 k-points) to 3.5 min (36 k-points) on 16 vCPUs, summing to 26 min.", "r²SCAN+rVV10 single point, 3 runs (9 atoms, 60 k-points, spin-polarised): 2.5 to 4.1 min each on 4 vCPUs (Intel Xeon), summing to 9.1 min.", "Together these used 7.4 vCPU-hours."]}}